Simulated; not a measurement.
{"title": "On α-PdCl₂(110), one Pd atom takes 2 OCH₃ in exchange for the surface's halide", "sort": "ligand exchange", "process": "A model of a step in thermal atomic layer etching. Materials and reagents are varied systematically, so this pair needn't be a known or workable etch.", "surface": "α-PdCl₂(110). The reacting atom is one of the top Pd atoms, chosen for its low coordination. It starts with 4 Cl as neighbours, of which no Cl is terminal.", "notation": "Each energy is that of its equation's right side less the left, so it's negative where energy is released. What isn't in square brackets is a gas.", "series": [{"series": "On chlorides, heavier halides and chlorinated surfaces, a metal atom takes 2 OCH₃ in exchange for the surface's halide", "what_changes": "the surface", "here": "α-PdCl₂(110)"}, {"series": "On α-PdCl₂(110), one Pd atom takes 2 of an anionic ligand in exchange for the surface's halide", "what_changes": "the ligand", "here": "OCH₃"}, {"series": "On α-PdCl₂(110), one Pd atom takes one OCH₃ after another", "what_changes": "their number", "here": 2}, {"series": "On chlorides, heavier halides and chlorinated surfaces, a metal atom takes as many OCH₃ as its valence", "what_changes": "the surface", "here": "α-PdCl₂(110)"}], "method": {"slab": "The slab was cut from the crystal, at r²SCAN+rVV10's lattice, as a stoichiometric and nonpolar one whose ending the learned potential PET-MAD chose. Both its sides were relaxed in r²SCAN+rVV10 before its lowest atoms were held. For this record DFT relaxed all but the 20 held atoms of the slab's 72 (Pd₂₄Cl₄₈), in a periodic cell of 13.30 by 13.30 Å at 61° (1.55 nm²) that is 30 Å high.", "dft": "Plane-wave PAW DFT in our DFT code, with a cutoff of 570 eV (around which the plane waves fade out), a 2×2 mesh of k-points shifted from Γ by 0.5 and 0.5 of a step, Gaussian smearing of 0.02 eV and a dipole correction. Each gas is one molecule in a box, at the same cutoff. Structures were converged on r²SCAN+rVV10's own forces, to 0.03 eV/Å unless a doubt says otherwise, by our optimiser, in which a learned potential only chooses the next point. Each energy is then a single point with a search for lower electronic states, magnetic ones included. The values in HSE06-D3(BJ), rev-vdW-DF2 and RPBE are such single points on r²SCAN+rVV10's structures, and not those methods' own minima or saddles. RPBE has no dispersion term, so can put a state that dispersion binds, as it does a large adsorbed molecule, far too high.", "search": "Each changed surface was searched with the potential PET-MAD-S 1.6, learned from r²SCAN without spin, with D3(BJ) added, in 144 to 624 relaxations from random starts, short hot dynamics, ligands placed anew and hops of anions. Only forms in which every ligand is whole and bonded to the reacting atom, and no other metal atom has moved by over 1.6 Å, were counted. Those counts include a deeper search, from new starts and with more moves of anions, for the surface with 2 OCH₃ on its Pd atom and 2 Cl fewer and the surface without its Pd atom and 2 Cl. The vacancy was also searched without the limit on moves. Molecules' shapes and spins were searched with the learned potential OrbMol-v2. DFT relaxed the lowest one or few of each, and its own lowest is given. A lower form may exist.", "crystal": "The bulk crystal is PdCl₂ in the space group Pnnm, relaxed in r²SCAN+rVV10, with a 6×2×6 mesh of k-points."}, "known_errors": ["This sort missed our check against the temperatures at which chlorosilanes and TiCl₄ begin to etch fluoride powders, which tests only an order. Over 17 cases, the energy of an atom's whole removal from one flat face in r²SCAN+rVV10 put 28 of 38 like pairs (74%) in the measured order, where the mark was 75% and chance gives 50%. Those cases rest on seven slabs, and no other ligand or sort of surface was tested.", "A search with twice the effort and another seed led DFT to a form of one of the changed surfaces over 0.1 eV lower in 11 of 46 repeated cases (by up to 1.33 eV). Those repeats were made without any deeper search. On halides, slabs with 1.5 to 2.1 times the atoms changed 12 cases' energies by 0.076 eV on average (2.1% of their mean size), and by at most 0.22. VASP, on the same structures and where it found the same total moments, changed 26 cases' energies by 0.035 eV on average (1.3% of their mean size), and by at most 0.18. A finer k-mesh changed 24 cases' energies by 0.007 eV on average (0.2% of their mean size), and by at most 0.08.", "With two or more ligands on the atom, one search alone can miss a far lower form. ", "Molecules and crystals passed our check of the changes between like cases, against measured or tabulated enthalpies, which include the vibrations that these energies lack. r²SCAN+rVV10's mean errors, with their shares of the enthalpies' mean size, were 0.17 eV (5%) for 19 sublimations of halides, 0.10 eV (9%) for 13 gaseous dimers and adducts, 0.31 eV (33%) for 9 gas reactions that each exchange two to four F for Cl (half of it from InF₃ alone) and 0.33 eV (35%) for 4 reactions that form gaseous acetylacetonates. In the first two groups its values mostly lie above the enthalpies. On r²SCAN+rVV10's structures the four shares were 4, 8, 50 and 52% in HSE06-D3(BJ); 11, 10, 39 and 46% in rev-vdW-DF2; 43, 42, 41 and 53% in RPBE; 4, 5, 35 and 24% in ωB97M-V.", "Energies are electronic ones, extrapolated to no smearing, with no zero-point, thermal or entropy terms and no spin–orbit coupling. They hold for this slab and coverage, and the slab's size wasn't varied for this case.", "These are differences between minima. No barrier was calculated, nor any decomposition of the ligands, and each gas is the one written molecule, though some would condense or form larger ones."], "values": [{"quantity": "energy to take up the last ligand from its acid", "definition": "[the surface with 1 OCH₃ on its Pd atom and 1 Cl fewer] + CH₃OH → [the surface with 2 OCH₃ on its Pd atom and 2 Cl fewer] + HCl", "eV": {"r²SCAN+rVV10": 0.71, "HSE06-D3(BJ)": 0.9, "rev-vdW-DF2": 0.7, "RPBE": 0.8}, "agreement": "The 3 methods with dispersion agree on the sign, and span 0.20 eV, or 28% of r²SCAN+rVV10's value. RPBE, without dispersion, has the same sign as r²SCAN+rVV10."}, {"quantity": "energy for the atom to leave with its ligands", "definition": "[the surface with 2 OCH₃ on its Pd atom and 2 Cl fewer] → [the surface without its Pd atom and 2 Cl] + Pd(OCH₃)₂", "eV": {"r²SCAN+rVV10": 5.21, "HSE06-D3(BJ)": 5.33, "rev-vdW-DF2": 4.47, "RPBE": 2.0}, "agreement": "The 3 methods with dispersion agree on the sign, and span 0.86 eV, or 17% of r²SCAN+rVV10's value. RPBE, without dispersion, has the same sign as r²SCAN+rVV10."}, {"quantity": "energy for the atom to leave as its plain halide", "definition": "[the starting surface] → [the surface without its Pd atom and 2 Cl] + PdCl₂", "eV": {"r²SCAN+rVV10": 5.25, "HSE06-D3(BJ)": 5.58, "rev-vdW-DF2": 4.62, "RPBE": 2.37}, "agreement": "The 3 methods with dispersion agree on the sign, and span 0.96 eV, or 18% of r²SCAN+rVV10's value. RPBE, without dispersion, has the same sign as r²SCAN+rVV10."}, {"quantity": "energy of the whole removal from this site", "definition": "[the starting surface] + 2 CH₃OH → [the surface without its Pd atom and 2 Cl] + Pd(OCH₃)₂ + 2 HCl", "eV": {"r²SCAN+rVV10": 6.49, "HSE06-D3(BJ)": 7.0, "rev-vdW-DF2": 5.73, "RPBE": 3.55}, "agreement": "The 3 methods with dispersion agree on the sign, and span 1.27 eV, or 20% of r²SCAN+rVV10's value. RPBE, without dispersion, has the same sign as r²SCAN+rVV10."}, {"quantity": "energy of the vacancy's healing", "definition": "[the surface without its Pd atom and 2 Cl] → [the surface without its Pd atom and 2 Cl, with its other metal atoms free to change sites]", "eV": {"r²SCAN+rVV10": -1.26, "HSE06-D3(BJ)": -1.17, "rev-vdW-DF2": -1.23, "RPBE": -1.37}, "agreement": "The 3 methods with dispersion agree on the sign, and span 0.09 eV, or 7% of r²SCAN+rVV10's value. RPBE, without dispersion, has the same sign as r²SCAN+rVV10."}, {"quantity": "energy of the whole removal from the bulk crystal", "definition": "[one Pd atom's share of the bulk crystal] + 2 CH₃OH → Pd(OCH₃)₂ + 2 HCl", "eV": {"r²SCAN+rVV10": 4.2, "HSE06-D3(BJ)": 4.46, "rev-vdW-DF2": 3.8, "RPBE": 2.65}, "agreement": "The 3 methods with dispersion agree on the sign, and span 0.66 eV, or 16% of r²SCAN+rVV10's value. RPBE, without dispersion, has the same sign as r²SCAN+rVV10."}], "notes": ["For PdCl₂, a form whose total moment is 2 μB smaller lies only 0.21 eV higher in r²SCAN+rVV10. The other methods didn't calculate it.", "The energies of leaving and removal are to the vacancy at the atom's own site. Adding the energy of healing gives them once its neighbours have moved."], "states": {"about": "All of these are r²SCAN+rVV10's, unless a key names another method. An atom's number is its place in the cell, and a bonded neighbour is any atom within about 1.3 times the sum of the covalent radii. Atoms' moments are Hirshfeld's. A slab's gap and edges are those of the whole thin slab at its k-points, surface states and underside included, so they aren't the material's own. Those points omit Γ, so they can overstate even the slab's gap, and serve only to compare states. Where a molecule has no bound empty level, its LUMO is a state of its box. The dipole is the whole cell's, and is positive where its positive end is on top. Numbers differ from state to state. Positions are those of the reacting atom, its ligands and their bonded neighbours, or of the atoms around a vacancy, with the vacuum along +z.", "each": [{"state": "the starting surface", "formula": "Pd₂₄Cl₄₈", "bonded_neighbours_Å": {"Pd15": "Cl58 2.31, Cl59 2.31, Cl60 2.31, Cl69 2.31"}, "bonds_that_tie_it_to_the_surface_Å": {"Pd15": [2.31, 2.31, 2.31, 2.31]}, "bader_charges_e": {"Pd15": 0.69}, "gap_eV": {"r²SCAN+rVV10": 1.17, "HSE06-D3(BJ)": 2.55}, "band_edges_from_the_vacuum_eV": {"r²SCAN+rVV10": {"highest_filled": -6.67, "lowest_empty": -5.5}, "HSE06-D3(BJ)": {"highest_filled": -7.51, "lowest_empty": -4.96}}, "dipole_e_Å": 0.0, "positions_Å": "Pd15 13.48 4.01 14.07; Cl58 12.97 1.76 14.23; Cl59 11.26 4.66 14.22; Cl60 13.98 6.27 14.00; Cl69 15.70 3.36 14.00"}, {"state": "the surface with 1 OCH₃ on its Pd atom and 1 Cl fewer", "formula": "Pd₂₄CH₃OCl₄₇", "other_starts_relaxed_by_dft_lie_higher_by_eV": [0.09, 0.21], "bonded_neighbours_Å": {"Pd15": "O72 2.03, Cl58 2.31, Cl59 2.31, Cl60 2.35"}, "bonds_that_tie_it_to_the_surface_Å": {"Pd15": [2.31, 2.31, 2.35]}, "ligands'_bonds_to_metal_atoms_Å": ["OCH₃: O72–Pd15 2.03, O72–Pd22 2.03"], "rise_from_its_starting_place_Å": -0.01, "bader_charges_e": {"Pd15": 0.75, "O72": -0.95, "sum over the ligands": -0.37}, "gap_eV": {"r²SCAN+rVV10": 1.12, "HSE06-D3(BJ)": 2.53}, "dipole_e_Å": 0.16}, {"state": "the surface with 2 OCH₃ on its Pd atom and 2 Cl fewer", "formula": "Pd₂₄C₂H₆O₂Cl₄₆", "other_starts_relaxed_by_dft_lie_higher_by_eV": [0.14, 0.2], "bonded_neighbours_Å": {"Pd15": "O76 2.03, O71 2.04, Cl59 2.34, Cl58 2.34"}, "bonds_that_tie_it_to_the_surface_Å": {"Pd15": [2.34, 2.34]}, "ligands'_bonds_to_metal_atoms_Å": ["OCH₃: O71–Pd15 2.04, O71–Pd22 2.04", "OCH₃: O76–Pd15 2.03, O76–Pd22 2.03"], "rise_from_its_starting_place_Å": 0.01, "bader_charges_e": {"Pd15": 0.81, "O71": -0.96, "O76": -0.95, "sum over the ligands": -0.76}, "gap_eV": {"r²SCAN+rVV10": 0.95, "HSE06-D3(BJ)": 2.37}, "band_edges_from_the_vacuum_eV": {"r²SCAN+rVV10": {"highest_filled": -6.08, "lowest_empty": -5.13}, "HSE06-D3(BJ)": {"highest_filled": -6.96, "lowest_empty": -4.59}}, "dipole_e_Å": 0.33, "positions_Å": "Pd15 13.56 3.89 14.08; Pd22 15.13 1.23 14.08; Cl58 11.33 4.59 14.20; Cl59 13.98 6.18 13.88; O71 15.49 3.24 14.04; C72 16.22 3.67 15.18; H73 15.73 3.38 16.12; H74 17.22 3.22 15.15; H75 16.31 4.76 15.15; O76 13.24 1.91 14.37; C77 12.85 1.68 15.73; H78 13.57 2.11 16.43; H79 11.87 2.14 15.89; H80 12.79 0.61 15.89"}, {"state": "CH₃OH", "formula": "CH₄O", "bonded_neighbours_Å": {"H1": "O2 0.96"}, "bader_charges_e": {"H1": 0.56, "O2": -1.11}}, {"state": "HCl", "formula": "HCl", "bonded_neighbours_Å": {"H1": "Cl2 1.28"}, "bader_charges_e": {"H1": 0.29, "Cl2": -0.29}}, {"state": "the surface without its Pd atom and 2 Cl", "formula": "Pd₂₃Cl₄₆", "other_starts_relaxed_by_dft_lie_higher_by_eV": [0.06, 0.14, 0.23, 0.41], "bonded_neighbours_Å": {"Cl57": "Pd16 2.24", "Cl66": "Pd21 2.24", "Pd16": "Cl57 2.24, Cl60 2.31, Cl59 2.38, Cl41 2.42", "Pd21": "Cl66 2.24, Cl65 2.31, Cl62 2.38, Cl40 2.42"}, "gap_eV": {"r²SCAN+rVV10": 0.56, "HSE06-D3(BJ)": 1.68}, "dipole_e_Å": -0.51, "positions_Å": "Pd16 12.09 7.14 13.87; Pd21 15.55 1.28 13.87; Cl57 14.22 6.67 14.40; Cl66 16.16 3.37 14.40"}, {"state": "Pd(OCH₃)₂", "formula": "PdC₂H₆O₂", "other_starts_relaxed_by_dft_lie_higher_by_eV": [0.0, 0.07, 0.45], "bonded_neighbours_Å": {"Pd1": "O7 1.89, O2 1.89"}, "bader_charges_e": {"Pd1": 0.79, "O2": -0.99, "O7": -0.99}, "moments_muB": {"molecule": 2.0, "Pd1": 1.16, "O2": 0.34, "O7": 0.34}, "homo_lumo_gap_eV": {"r²SCAN+rVV10": 1.26, "HSE06-D3(BJ)": 2.52}, "positions_Å": "Pd1 8.01 8.00 10.00; O2 8.92 7.77 8.36; C3 8.41 8.06 7.10; H4 8.42 7.15 6.47; H5 7.37 8.43 7.14; H6 9.03 8.82 6.60; O7 7.09 8.23 11.64; C8 7.60 7.94 12.91; H9 7.61 8.84 13.52; H10 6.97 7.19 13.40; H11 8.63 7.54 12.86"}, {"state": "PdCl₂", "formula": "PdCl₂", "other_starts_relaxed_by_dft_lie_higher_by_eV": [0.21], "bonded_neighbours_Å": {"Pd1": "Cl2 2.18, Cl3 2.18"}, "bader_charges_e": {"Pd1": 0.68, "Cl3": -0.34}, "moments_muB": {"molecule": 2.0, "Pd1": 1.11, "Cl2": 0.44, "Cl3": 0.44}}, {"state": "the surface without its Pd atom and 2 Cl, with its other metal atoms free to change sites", "formula": "Pd₂₃Cl₄₆", "other_starts_relaxed_by_dft_lie_higher_by_eV": [0.2], "bonded_neighbours_Å": {"Pd7": "Cl54 2.34, Cl42 2.34, Cl66 2.35, Cl57 2.35", "Cl66": "Pd21 2.31, Pd7 2.35", "Cl57": "Pd16 2.31, Pd7 2.35", "Pd21": "Cl66 2.31, Cl40 2.32, Cl62 2.32, Cl65 2.35", "Pd16": "Cl57 2.31, Cl41 2.32, Cl59 2.32, Cl60 2.35"}, "gap_eV": {"r²SCAN+rVV10": 1.15, "HSE06-D3(BJ)": 2.52}, "dipole_e_Å": -0.06}]}, "run_times": ["r²SCAN+rVV10 relaxation in our DFT code, with the learned potential PET-MAD choosing the steps, 14 runs (69 to 80 atoms): 73 to 469 s each on 16 vCPUs (AMD EPYC, Intel Xeon).", "r²SCAN+rVV10 single point in our DFT code, with a search for lower electronic states, 14 runs (69 to 80 atoms): 281 to 1,319 s each on 16 vCPUs (AMD EPYC, Intel Xeon, Intel Xeon 6975P-C).", "search for low forms with the learned potential PET-MAD and D3(BJ), 7 runs (69 to 80 atoms): 703 to 2,567 s each on 16 vCPUs (AMD EPYC, Intel Xeon).", "search for low forms with the learned potential PET-MAD and D3(BJ) (72 atoms): 935 s on 32 vCPUs (AMD EPYC).", "rev-vdW-DF2 single point in our DFT code, with a search for lower electronic states, 5 runs (69 to 80 atoms): 170 to 373 s each on 16 vCPUs (AMD EPYC, Intel Xeon).", "RPBE single point in our DFT code, with a search for lower electronic states, 5 runs (69 to 80 atoms): 154 to 653 s each on 16 vCPUs (AMD EPYC, Intel Xeon, Intel Xeon 6975P-C).", "HSE06-D3(BJ) single point in our DFT code, with a search for lower electronic states, 2 runs (69 to 72 atoms): 30 to 31 s each on one H200.", "HSE06-D3(BJ) single point in our DFT code, with a search for lower electronic states, 3 runs (69 to 80 atoms): 37 to 82 s each on one H100.", "search for a molecule's low forms with the learned potential OrbMol-v2, 4 runs (2 to 11 atoms): 9 to 30 s each on 8 vCPUs (AMD EPYC, Intel Xeon).", "r²SCAN+rVV10 relaxation of a molecule in our DFT code, with the learned potential OrbMol-v2 choosing the steps, 8 runs (2 to 11 atoms): 13 to 168 s each on 16 vCPUs (AMD EPYC, Intel Xeon).", "r²SCAN+rVV10 single point of a molecule in our DFT code, with a search for lower electronic states, 6 runs (2 to 11 atoms): 37 to 239 s each on 8 vCPUs (AMD EPYC, Intel Xeon).", "rev-vdW-DF2 single point of a molecule in our DFT code, with a search for lower electronic states, 3 runs (2 to 6 atoms): 20 to 48 s each on 8 vCPUs (AMD EPYC).", "RPBE single point of a molecule in our DFT code, with a search for lower electronic states, 3 runs (2 to 6 atoms): 9 to 41 s each on 8 vCPUs (AMD EPYC).", "HSE06-D3(BJ) single point of a molecule in our DFT code, with a search for lower electronic states, 2 runs (2 to 6 atoms): 17 to 24 s each on 8 vCPUs (AMD EPYC).", "ωB97M-V single point of a molecule in our DFT code, with a search for lower electronic states, 2 runs (2 to 6 atoms): 60 to 80 s each on 8 vCPUs (AMD EPYC).", "r²SCAN+rVV10 single point of a molecule in our DFT code, with a search for lower electronic states, 2 runs (11 atoms): 79 to 84 s each on 16 vCPUs (AMD EPYC).", "rev-vdW-DF2 single point of a molecule in our DFT code, with a search for lower electronic states (11 atoms): 45 s on 16 vCPUs (AMD EPYC).", "RPBE single point of a molecule in our DFT code, with a search for lower electronic states (11 atoms): 25 s on 16 vCPUs (AMD EPYC).", "HSE06-D3(BJ) single point of a molecule in our DFT code, with a search for lower electronic states (11 atoms): 12 s on one H100.", "ωB97M-V single point of a molecule in our DFT code, with a search for lower electronic states (11 atoms): 30 s on one H100.", "HSE06-D3(BJ) single point of a molecule in our DFT code, with a search for lower electronic states (3 atoms): 18 s on one H200.", "ωB97M-V single point of a molecule in our DFT code, with a search for lower electronic states (3 atoms): 37 s on one H200.", "r²SCAN+rVV10 single point of the bulk crystal in our DFT code, with a search for lower electronic states (6 atoms): 10 s on 16 vCPUs (AMD EPYC).", "rev-vdW-DF2 single point of the bulk crystal in our DFT code, with a search for lower electronic states (6 atoms): 7 s on 16 vCPUs (AMD EPYC).", "RPBE single point of the bulk crystal in our DFT code, with a search for lower electronic states (6 atoms): 5 s on 16 vCPUs (AMD EPYC).", "HSE06-D3(BJ) single point of the bulk crystal in our DFT code, with a search for lower electronic states (6 atoms): 12 s on one H200."]}